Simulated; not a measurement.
{"formula": "Na2MgPaTe4", "space_group": "P2/m", "property": "orbital make-up of the electronic states", "method": {"name": "r²SCAN+rVV10, with Löwdin's projections of the states", "program": "our DFT code", "known_error": "In our tests on 61 crystals, our DFT code and VASP agreed within 0.05 eV on a centre and 1 point on a share nine times in ten, but another choice of orbitals often changes a share by 10 to 60% of itself, and typically moves a centre by 0.1 eV, or by 0.3 for an early metal's d and 0.7 for a metal's p."}, "notes": ["Our DFT code projects the states on free atoms' orbitals, made orthogonal by Löwdin's method, and our own script averages over energy, so counts and shares are approximate.", "A shell's centre is the mean energy of the middle 80% of its filled states, over all its element's atoms, and its marks are the means around their 10% and 90% points. Its count includes its share of the bonds, so a formally empty shell has one too.", "Energies are from the valence-band top, and states are counted down to −12 eV, or −17 for Pa 6d, Te 5s and Te 5p. A shell may have gaps between its marks, so its centre is a mean and needn't be a level. Weight in a distant band can pull a mark far out, and the centre too.", "In reality the 5f states of Pa are much changed by spin–orbit coupling and by correlation, which are left out, so their figures are only a rough guide.", "The shares of the highest filled and the lowest empty state are means over any states that are degenerate with them. Those within 0.3 eV can differ, since a flatter band nearby can outweigh that state.", "The rest of the states lies in shells that aren't named, such as most elements' outer s, or in no orbital, as between the atoms. Most metals' empty p shells aren't projected on, so their neighbours' counts and shares take in part of that weight.", "The d shell of Pa is wide enough to take in part of the neighbours' states, so its weight in the filled states can be too high.", "These states are calculated without spin–orbit coupling, which would split Te 5p.", "The remaining notes are on the crystal's structure and ground state.", "A partly filled 5f shell has several states in r²SCAN, and a calculation can end in one that is up to 0.1 eV per atom above the lowest, with another gap and another ranking of the magnetic orders.", "Spin–orbit coupling, which is left out, splits the 5f bands of protactinium, and may change the band gap markedly.", "With moments on an open 5f shell, the gap in r²SCAN+rVV10 was typically one to two thirds of HSE06's in our tests, both without spin–orbit coupling, which may narrow them.", "r²SCAN+rVV10 can choose the wrong magnetic order, or give one to a crystal that really has none."], "caution": "The crystal's structure or ground state is in some doubt; see the notes after the results.", "structure": {"cell": {"a": 7.515, "b": 4.404, "c": 7.837, "beta": 108.95}, "sites": [["Na", "1a", 0, 0, 0], ["Na", "1e", 0.5, 0.5, 0], ["Mg", "1f", 0, 0.5, 0.5], ["Pa", "1g", 0.5, 0, 0.5], ["Te", "2m", 0.2344, 0, 0.7249], ["Te", "2n", 0.2503, 0.5, 0.2614]], "relaxed_in": "r²SCAN+rVV10", "starting_structure": "a calculated one from the Alexandria database"}, "values": {"filled_shells": {"Pa 6d": {"electrons_per_atom": 2.5, "centre_eV": null, "lower_mark_eV": null, "upper_mark_eV": -1.8}, "Pa 5f": {"electrons_per_atom": 1.9, "centre_eV": -0.72, "lower_mark_eV": -2.5, "upper_mark_eV": 0.0}, "Te 5s": {"electrons_per_atom": 1.7, "centre_eV": -10.83, "lower_mark_eV": -11.3, "upper_mark_eV": -9.7}, "Te 5p": {"electrons_per_atom": 4.8, "centre_eV": -2.39, "lower_mark_eV": -3.8, "upper_mark_eV": -1.2}}, "shares_within_0.3_eV_of_the_valence_band_top_percent": {"Pa 5f": 99, "Te 5p": 1}, "shares_within_0.3_eV_of_the_conduction_band_bottom_percent": {"Pa 5f": 72, "Pa 6d": 18, "Te 5p": 5, "Te 5s": 1, "the rest": 4}, "shares_of_the_highest_filled_state_percent": {"Pa 5f": 99, "Te 5p": 1}, "shares_of_the_lowest_empty_state_percent": {"Pa 5f": 77, "Pa 6d": 17, "Te 5p": 3, "the rest": 3}}, "ground_state": {"method": "r²SCAN+rVV10", "program": "our DFT code", "energy_above_hull_meV_per_atom": null, "magnetic_order": "antiferromagnetic"}, "notes_on_the_results": {"notes": ["Part of Pa 6d lies far down, among the s bands, which pull its lower mark down to −10.9 eV, and can pull its centre too, which comes out at −3.87 eV, so neither is given as a value.", "The remaining notes are on the crystal's structure and ground state.", "The ground state's moments on protactinium are the spins alone, without the orbital moments that spin–orbit coupling brings. The real moments on protactinium, and their order, may be quite different, or they may vanish.", "The f electrons can settle in several states here, and a plain start needn't reach the lowest. So after a first relaxation and search of the magnetic orders, our DFT code searched for it, on coarse settings and with no symmetry imposed. The r²SCAN+rVV10 structure and order were then found again, starting from that search's orbitals. A lower state may still exist, as in a larger cell. The crystal isn't compared with competing phases, since their orbitals weren't searched in that way. The ground state wasn't run with spin–orbit coupling, since such a run can't be started from chosen orbitals here."]}, "run_times": {"this_property": ["Our DFT code, r²SCAN+rVV10 single point with density of states (16 atoms, 4×4×4 k-mesh, 448-point k-mesh for the density of states, spin-polarised): 2.7 min on 16 vCPUs (Intel Xeon)."]}}